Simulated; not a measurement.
{"formula": "Sc4Zr3O12", "space_group": "P1", "property": "electronic permittivity and Born charges", "method": {"name": "HSE06 perturbation theory, with the ions held, on the structure from r²SCAN", "program": "dft", "known_error": "In our tests of HSE06 on 19 crystals without moments, the electronic permittivity was typically 2% from the measured one, and at worst 35% too low."}, "notes": ["The indices and the reflectance, at normal incidence, hold well below the gap and above the vibrations, and the polarisability is by Clausius and Mossotti's relation. A single permittivity is a mean over directions, and the single index and the reflectance follow from the mean electronic permittivity. The principal indices are listed lowest first, and the birefringence is their spread.", "Tensors have x along a and y in the plane of a and b, and a Born tensor is that of the atom at its site's listed position, with a row for each direction of the field. An element's sites are numbered in the structure's order.", "The structure's stability wasn't tested in HSE06.", "The remaining notes are on the crystal's structure and ground state.", "The gap in r²SCAN is typically 20 to 30% too narrow, by our tests."], "values": {"electronic_permittivity": 4.27, "refractive_index": 2.07, "principal_refractive_indices": [2.046, 2.074, 2.077], "birefringence": 0.031, "reflectance_below_the_gap": 0.121, "electronic_polarisability_Å3_per_formula_unit": 27.8, "electronic_permittivity_tensor": [[4.28, -0.03, -0.05], [-0.03, 4.27, -0.04], [-0.05, -0.04, 4.25]], "born_charges_e": [{"site": "Sc1", "mean": 3.85, "tensor": [[3.84, 0.39, -0.24], [0.51, 4.0, 0.04], [-0.23, 0.02, 3.72]]}, {"site": "Sc2", "mean": 3.79, "tensor": [[4.06, 0.22, -0.04], [0.24, 3.61, 0.09], [0.12, -0.18, 3.69]]}, {"site": "Sc3", "mean": 3.84, "tensor": [[4.01, 0.38, -0.03], [0.33, 3.93, 0.01], [-0.02, -0.07, 3.58]]}, {"site": "Sc4", "mean": 3.82, "tensor": [[3.73, -0.16, -0.21], [-0.24, 3.92, 0.31], [-0.02, 0.3, 3.81]]}, {"site": "Sc5", "mean": 3.81, "tensor": [[3.74, 0, 0.28], [-0.28, 3.64, -0.15], [0.26, -0.14, 4.05]]}, {"site": "Sc6", "mean": 3.78, "tensor": [[3.56, 0.01, 0.24], [-0.16, 3.73, -0.01], [0.21, -0.12, 4.04]]}, {"site": "Sc7", "mean": 3.84, "tensor": [[3.78, -0.11, 0.43], [-0.08, 3.72, -0.18], [0.33, -0.19, 4.02]]}, {"site": "Sc8", "mean": 3.78, "tensor": [[3.69, -0.07, -0.2], [-0.19, 3.97, 0.22], [0.02, 0.3, 3.7]]}, {"site": "Zr1", "mean": 5.43, "tensor": [[5.43, -0.41, -0.48], [-0.14, 5.74, -0.8], [-1.08, -0.51, 5.13]]}, {"site": "Zr2", "mean": 5.53, "tensor": [[5.81, -0.79, -0.31], [-0.21, 5.32, -0.59], [-0.5, -0.51, 5.47]]}, {"site": "Zr3", "mean": 5.09, "tensor": [[5.33, 0.38, -0.05], [0.38, 5.16, 0.03], [0.03, -0.21, 4.78]]}, {"site": "Zr4", "mean": 5.11, "tensor": [[4.91, -0.21, -0.26], [-0.21, 5.21, 0.3], [-0.19, 0.41, 5.2]]}, {"site": "Zr5", "mean": 5.08, "tensor": [[5.05, 0.01, 0.28], [-0.22, 4.88, -0.17], [0.31, -0.21, 5.31]]}, {"site": "Zr6", "mean": 5.08, "tensor": [[5.08, -0.23, -0.19], [-0.33, 5.1, 0.32], [-0.06, 0.46, 5.05]]}, {"site": "O1", "mean": -2.66, "tensor": [[-1.9, 0.13, -0.64], [0.06, -2.5, -0.07], [-0.61, -0.03, -3.56]]}, {"site": "O2", "mean": -2.55, "tensor": [[-2.14, 0.09, -0.37], [0.02, -2.42, 0.23], [-0.26, 0.33, -3.08]]}, {"site": "O3", "mean": -2.57, "tensor": [[-2.95, 0.19, 0.1], [0.19, -2.73, -0.5], [0.14, -0.58, -2.02]]}, {"site": "O4", "mean": -2.65, "tensor": [[-2.52, 0.09, 0], [0.08, -3.3, -0.95], [0.03, -0.93, -2.14]]}, {"site": "O5", "mean": -2.6, "tensor": [[-2.64, 0.25, 0.07], [0.33, -3.03, -0.62], [0.14, -0.72, -2.13]]}, {"site": "O6", "mean": -2.55, "tensor": [[-2.41, 0.26, 0.02], [0.31, -2.97, -0.4], [0.12, -0.46, -2.29]]}, {"site": "O7", "mean": -2.53, "tensor": [[-2.15, 0.25, -0.3], [0.21, -2.73, 0.17], [-0.19, 0.2, -2.73]]}, {"site": "O8", "mean": -2.64, "tensor": [[-1.88, 0.12, -0.63], [0.07, -2.48, -0.04], [-0.58, 0, -3.56]]}, {"site": "O9", "mean": -2.56, "tensor": [[-2.5, 0.44, -0.19], [0.5, -3.08, 0.24], [-0.1, 0.28, -2.11]]}, {"site": "O10", "mean": -2.58, "tensor": [[-2.36, 0.26, -0.17], [0.38, -2.93, 0.57], [-0.09, 0.62, -2.45]]}, {"site": "O11", "mean": -2.65, "tensor": [[-3.23, -0.86, -0.14], [-0.92, -2.13, -0.01], [-0.22, -0.04, -2.61]]}, {"site": "O12", "mean": -2.56, "tensor": [[-2.89, -0.67, 0.08], [-0.7, -2.02, 0.23], [0.1, 0.2, -2.77]]}, {"site": "O13", "mean": -2.55, "tensor": [[-2.93, 0.44, 0.31], [0.5, -2.4, -0.01], [0.23, -0.11, -2.32]]}, {"site": "O14", "mean": -2.57, "tensor": [[-3.23, 0.06, 0.34], [0.13, -2.11, -0.09], [0.26, -0.22, -2.36]]}, {"site": "O15", "mean": -2.57, "tensor": [[-2.31, 0.12, 0.38], [0.06, -2.81, 0.18], [0.31, 0.4, -2.57]]}, {"site": "O16", "mean": -2.54, "tensor": [[-2.56, -0.27, 0.37], [-0.37, -2.42, 0.11], [0.32, 0.23, -2.64]]}, {"site": "O17", "mean": -2.61, "tensor": [[-2.44, -0.25, 0.64], [-0.3, -2.49, 0.49], [0.57, 0.58, -2.9]]}, {"site": "O18", "mean": -2.56, "tensor": [[-2.31, 0.17, 0.38], [0.06, -2.8, 0.23], [0.33, 0.36, -2.58]]}, {"site": "O19", "mean": -2.55, "tensor": [[-2.76, 0.2, 0.36], [0.24, -2.24, 0.21], [0.18, 0.11, -2.64]]}, {"site": "O20", "mean": -2.52, "tensor": [[-2.87, 0.08, 0.18], [0.11, -2.23, -0.06], [0.06, -0.2, -2.48]]}, {"site": "O21", "mean": -2.58, "tensor": [[-2.88, -0.63, 0.15], [-0.65, -2.04, 0.21], [0.14, 0.17, -2.82]]}, {"site": "O22", "mean": -2.55, "tensor": [[-2.97, -0.36, 0.14], [-0.51, -2.31, 0.07], [0.04, -0.01, -2.38]]}, {"site": "O23", "mean": -2.61, "tensor": [[-2.8, 0.39, -0.04], [0.52, -2.98, 0.25], [0.05, 0.28, -2.04]]}, {"site": "O24", "mean": -2.51, "tensor": [[-2.4, 0.09, -0.26], [0.28, -2.79, 0.14], [-0.15, 0.17, -2.34]]}]}, "structure": {"cell": {"a": 6.148, "b": 6.172, "c": 12.327, "alpha": 99.58, "beta": 99.46, "gamma": 99.53}, "sites": [["Sc", "1a", 0, 0, 0], ["Sc", "1a", -0.0036, 1.0004, 0.4964], ["Sc", "1a", 0.2786, 0.214, 0.3143], ["Sc", "1a", 0.4565, 0.7519, 0.9606], ["Sc", "1a", 0.5304, 0.2878, 0.0876], ["Sc", "1a", 0.5275, 0.2788, 0.5841], ["Sc", "1a", 0.7449, 0.9214, 0.7268], ["Sc", "1a", 0.816, 0.4629, 0.3524], ["Zr", "1a", 0.1322, 0.5998, 0.6533], ["Zr", "1a", 0.1349, 0.6007, 0.1558], ["Zr", "1a", 0.2754, 0.2128, 0.8136], ["Zr", "1a", 0.4465, 0.7428, 0.4632], ["Zr", "1a", 0.7478, 0.9195, 0.2256], ["Zr", "1a", 0.8236, 0.4719, 0.8517], ["O", "1a", 0.0364, 0.6647, 0.9961], ["O", "1a", 0.0547, 0.667, 0.4943], ["O", "1a", 0.0765, 0.9292, 0.2027], ["O", "1a", 0.08, 0.9204, 0.7092], ["O", "1a", 0.1988, 0.286, 0.1084], ["O", "1a", 0.1977, 0.2773, 0.617], ["O", "1a", 0.2158, 0.5406, 0.8192], ["O", "1a", 0.2352, 0.5471, 0.3163], ["O", "1a", 0.3167, 0.0249, 0.4445], ["O", "1a", 0.3166, 0.0271, 0.9418], ["O", "1a", 0.4545, 0.7101, 0.1262], ["O", "1a", 0.4558, 0.7009, 0.6283], ["O", "1a", 0.5606, 0.1808, 0.2462], ["O", "1a", 0.5592, 0.1841, 0.7476], ["O", "1a", 0.559, 0.4283, 0.4488], ["O", "1a", 0.5593, 0.4272, 0.9443], ["O", "1a", 0.707, 0.7851, 0.3674], ["O", "1a", 0.7129, 0.7837, 0.8648], ["O", "1a", 0.7196, 0.0301, 0.0673], ["O", "1a", 0.7156, 0.0203, 0.5669], ["O", "1a", 0.811, 0.5082, 0.6855], ["O", "1a", 0.81, 0.5276, 0.1884], ["O", "1a", 0.9563, 0.1883, 0.8686], ["O", "1a", 0.957, 0.1844, 0.3671]], "relaxed_in": "r²SCAN", "starting_structure": "a calculated one from the Materials Project"}, "ground_state": {"method": "r²SCAN", "program": "dft", "energy_above_hull_meV_per_atom": 20, "magnetic_order": "none"}, "run_times": {"this_property": ["HSE06 single point (38 atoms, 9 k-points): 27 s on 16 vCPUs (Intel Xeon).", "HSE06 DFPT permittivity and Born charges with their ground state (38 atoms, 9 k-points, further k-points of its own for the field's response): 4.0 min on 16 vCPUs (Intel Xeon).", "Together these used 72 vCPU-minutes."]}}